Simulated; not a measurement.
{"formula": "Sr2Rh4Ga3Sn", "space_group": "P-4m2", "property": "electric field gradients and quadrupole couplings", "method": {"name": "r²SCAN", "program": "dft", "known_error": "In our tests on 74 crystals, 83 quadrupole couplings of various elements lay typically 10% from the measured ones, and within 25% four times in five, though small ones can be far off."}, "notes": ["The gradients are for atoms at rest. Vzz is the tensor's principal value of largest size. A coupling is the size of eQVzz/h, for the isotope's tabulated quadrupole moment Q (Stone, IAEA, INDC(NDS)-0833, 2021). A site's number counts its element's sites in the structure's order.", "Spin–orbit coupling is left out, which can move the gradients at and beside Sn. In our tests it moved some heavy elements' by next to nothing, and Bi's in Bi₂Se₃ by over half."], "caution": "Some of these results are doubtful; see the notes after them.", "structure": {"cell": {"a": 4.404, "c": 10.199}, "sites": [["Sr", "2g", 0, 0.5, 0.2331], ["Rh", "1a", 0, 0, 0], ["Rh", "1b", 0.5, 0.5, 0], ["Rh", "2g", 0, 0.5, 0.6341], ["Ga", "1c", 0.5, 0.5, 0.5], ["Ga", "2g", 0, 0.5, 0.8848], ["Sn", "1d", 0, 0, 0.5]], "relaxed_in": "r²SCAN", "starting_structure": "a calculated one from the Alexandria database"}, "values": {"sites": {"Sr": {"Vzz_1e21_V_per_m2": 0.47, "asymmetry": 0.06, "isotope": "87Sr", "quadrupole_coupling_size_MHz": 3.47, "highest_NQR_line_MHz": 0.578}, "Rh1": {"Vzz_1e21_V_per_m2": 6.78, "asymmetry": 0.0}, "Rh2": {"Vzz_1e21_V_per_m2": 6.7, "asymmetry": 0.0}, "Rh3": {"Vzz_1e21_V_per_m2": -1.97, "asymmetry": 0.99}, "Ga1": {"Vzz_1e21_V_per_m2": -1.55, "asymmetry": 0.0, "Vzz_axis": "along c", "isotope": "69Ga", "quadrupole_coupling_size_MHz": 6.41, "highest_NQR_line_MHz": 3.21}, "Ga2": {"Vzz_1e21_V_per_m2": -1.74, "asymmetry": 0.06, "Vzz_axis": "along c (towards a neighbouring Rh)", "isotope": "69Ga", "quadrupole_coupling_size_MHz": 7.21, "highest_NQR_line_MHz": 3.61}, "Sn": {"Vzz_1e21_V_per_m2": -7.45, "asymmetry": 0.0}}}, "ground_state": {"method": "r²SCAN", "program": "dft", "energy_above_hull_meV_per_atom": 49, "magnetic_order": "none"}, "notes_on_the_results": {"notes": ["By Löwdin's projections, Ga1's p orbital along the axis of Vzz holds 0.74 electrons, and the two across it 0.66 each on average; Ga2's p orbital along the axis of Vzz holds 0.76 electrons, and the two across it 0.70 each on average. These counts move charge from anions to cations, so they compare only between sites with like neighbours, and to about 0.03 electron. In our tests an imbalance of under 0.2 electron followed the gradient poorly.", "At Sr, Rh1, Rh2, Rh3 and Sn, a coarser mesh of k-points may change the gradient by up to a quarter, or by 0.04 × 10²¹ V/m² where it is small.", "Where the asymmetry is near 1, Vzz's sign and axis say little."]}, "run_times": {"this_property": ["r²SCAN single point with electric field gradients, 2 runs (10 atoms): 17 s (968 k-points) and 28 s (1,960 k-points) on 16 vCPUs (AMD EPYC).", "r²SCAN single point (10 atoms, 432 k-points): 42 s on 4 vCPUs (AMD EPYC).", "Together these used 15 vCPU-minutes."]}}